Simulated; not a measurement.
{"film": "amorphous In–Sn–Zn oxide (In:Sn:Zn = 1:1:1)", "defect": "an oxygen vacancy", "series": "Oxygen vacancies in amorphous In–Sn–Zn oxide (In:Sn:Zn = 1:1:1), from site to site", "method": "Plane-wave PAW DFT in our DFT code, at the one k-point (¼, ¼, ¼) and at the film's own fixed lattice. r²SCAN found the structures, with the middle of a smooth cutoff at 330 eV in the searches and then at 540 eV. HSE06, DD-PBE0 and HISS are single points at those structures, at 510 eV. DD-PBE0 has 1/ε∞ = 0.256 of exact exchange, by the film's calculated ε∞, and HISS is a double range-separated hybrid. An even number of electrons was relaxed without spin, and then tested for a lower magnetic state in r²SCAN, but in the hybrids only at saddles with a narrow gap. \"HSE06, relaxed\" is no single point, but has each structure converged again in HSE06. At each charge DFT relaxed starting structures about the site, and for a full shell that stayed there a learned potential proposed more. The lowest form at the site was taken, which needn't be the lowest in the cell. Where hops were searched, it then settled, step by step, into any lower minimum that it reaches with its electrons kept, either over less than 0.2 eV or, if that minimum is no hop away, by a way no higher than its lowest hop. Values are for the settled form unless they say otherwise. A vacancy lies at that O site of the perfect film which is left over when all O are matched to those by the least movement, so it can move while trapped electrons stay on some of the same metals. An ionised one often settles at another site, and its main level then includes that move. Annealing, which wasn't done, would let an ionised one find lower sites and the glass close up further about it, and so raise its levels. Where no other start held two electrons, some moved metals or an O by 1 to 3 Å to make room for them, and how fast such a form arises is unknown. A formation energy has the Fermi level at the conduction edge, counts O from ½O₂ and H from ½H₂ at rest, and has Kumagai and Oba's correction for a charge's images. A level (q/q′) is the Fermi level at which those charges tie. Levels are counted from the same method's conduction edge in the perfect cell, with its atoms at rest, so a negative one is in the gap and a positive one in the band. That edge is at Γ, from a 2×2×2 mesh. Electrons that spread over more than a quarter of the atoms are the band's, and give no value. Atoms' shares and charges, lengths and harmonic wavenumbers are r²SCAN's. A free energy adds the ideal gas and three modes for each atom that comes or goes, and no other change in the film's vibrations or edges. To see whether the glass itself had relaxed, each full shell's form was undone, with any missing O put back in the best of up to 25 holes. A form one hop away wasn't, and may include such a gain. It's the end of one of the lowest few hops, and others may end lower. A metal counts as bonded to O and to H within 2.65 and 2.45 Å for In, 2.6 and 2.35 Å for Sn and 2.5 and 2.25 Å for Zn. A bond to O is broken or made if it passes that by 0.15 Å on both sides. Coordinates are in Å from the O, the vacant site, the H or the middle of two H.", "film's_making": "The film is modelled by 6 cubic and periodic cells of 150 atoms, with no surface and no hydrogen of their own. They're fully oxidised (In at +3, Sn at +4, Zn at +2), so no cation dopes them, and they have no carriers. A learned potential cooled each from a melt, at 30 K/ps from 1,900 to 700 K, at no pressure. Its cations began mixed at random, and cells so small can't show whether they would separate. 1 more of this film's cells was dropped for beginning to crystallise. r²SCAN relaxed the cells to zero pressure, though a cube keeps a shear stress, mostly of 1 to 2 GPa, and aged them: it put a vacancy (neutral, and +2) or a proton at each O, or a hydride beside each metal atom, relaxed, undid that and relaxed again, and kept forms that were over 0.04 eV lower with no O–O or metal–metal bond. A wider search can still find lower ones. A sputtered or ALD film isn't made so, and its structure may differ.", "known_errors": "A random sample of defects was repeated, across some tens of amorphous oxides of In or Sn with various other cations. At the same structures, 34 r²SCAN levels differed in VASP by 0.03 eV, and 70 formation energies by 0.05 (root mean squares; 2 and 4% of the gap). From each method's conduction edge, 136 levels lay on average 0.53 eV higher in r²SCAN than in the RPA with G₀W₀'s edge, and 0.38 higher in HSE06 (20 and 14% of G₀W₀'s gap). DD-PBE0's and HISS's differed from the RPA's by 2 and 4% of it (root mean squares), though their gaps are 19 and 23% wider. None of those was a one-electron level, or that of a hydroxyl's own search. The following tests are of the same methods in amorphous In–Ga–Zn oxides, and not in this film. At 34 sites r²SCAN's search was repeated with twice the effort and another seed. Of their 60 forms, 49 kept their energy within 0.05 eV. Seven came out lower, by up to 0.4 eV (about 30% of r²SCAN's gap), and four higher, by up to 0.75. Forms in five compositions were relaxed again in cells eight times as large, in r²SCAN at the lower cutoff and with no new search. Some bare vacancies then gave their electrons to the band, and fell by 0.4 to 1.5 eV (30% of r²SCAN's gap or more), so the small cell can hold forms that a film wouldn't. They were all three neutral ones whose filled level lay within 0.3 eV of the conduction edge, three of 13 from there to 0.7, and seven of nine at +1 within 0.6, but none of 13 deeper forms. With electrons kept at the defect, 39 levels moved by 0.05 eV (root mean square; 4% of that gap), and 81 formation energies by 0.06, but 20 others, in which more than five atoms move over 0.5 Å, by 0.18 (15%). Where the ionised vacancy barely stays at its site, how far it settles depends on the search. ", "lab_check": "Nothing that this method gives for defects in this film has been checked against measurements. Against six measured amorphous oxides with Sn or Mg, HSE06's gaps were on average 31% too narrow, and HISS's and DD-PBE0's 12 and 15% off (root mean squares). What follows is of the same method in oxides of In, Ga and Zn alone. We found no measured thermodynamic level or formation energy of this defect in an amorphous film, so those and their trends with composition are unchecked. In crystalline ZnO, each method makes the vacancy deep, with no stable +1 charge, as is observed. Its filled level's depth there was 32% (1.0 eV) less than its absorption peak's energy in HSE06, which misses our bar of 0.8 eV, and 9 to 11% less in DD-PBE0 and HISS. With no bar set, 53 neutral vacancies' filled levels in amorphous InGaZnO₄ were compared with the mean optical depths of states in two sorts of transistor, which were put down to vacancies only by comparison with DFT. On average HSE06's were 17 and 31% too shallow, DD-PBE0's 36 and 13% too deep, and HISS's within 15%. HSE06's gap of amorphous InGaZnO₄ is 21% under measured ones, and DD-PBE0's and HISS's are 8 to 9% over.", "cell": {"atoms": "In20 Sn20 Zn20 O90", "side_Å": 12.36, "film's_density_g/cm³": 6.49}, "site": "cell 3, site 120 (InSnZn2), an O that was chosen at random, apart from its cell's others", "that_O_in_the_perfect_film": {"its_metals_(and_how_many_O_each_has)": "Zn at 2.01 Å (5 O), Zn at 2.02 Å (5 O), Sn at 2.10 Å (6 O), In at 2.16 Å (6 O)", "Bader_charge_e": -1.29, "electron's_potential_energy_over_the_mean_at_O_eV": 0.09, "atoms_within_3.5_Å_xyz": "O 0.00 0.00 0.00; Zn -1.14 1.66 0.00; Zn 1.75 -0.58 0.83; Sn -0.28 -0.35 -2.05; In -1.17 -1.53 0.97; O -1.71 -1.70 -1.08; O -0.67 1.73 -1.96; O 0.79 -2.31 1.26; O 1.61 0.48 -2.24; O 1.18 0.05 2.75; O -2.33 -0.12 1.94; O -0.72 2.50 1.68; O 3.23 -0.78 -0.42; O 0.84 -1.96 -2.61"}, "cell's_gap_eV": {"r²SCAN": 1.15, "HSE06": 2.19, "DD-PBE0": 2.94, "HISS": 3.1, "HSE06, relaxed": 2.28}, "calculated_static_permittivity_in_the_correction": 15.0, "charges": [{"charge": "+2", "starting_structures": "27, of which 1 went to another place or bonding", "has_settled_at_another_O_site": {"its_metals_(and_how_many_O_each_has)": "Sn at 2.04 Å (6 O), In at 2.13 Å (6 O), Sn at 2.19 Å (6 O)", "Bader_charge_e": -1.32, "electron's_potential_energy_over_the_mean_at_O_eV": 0.08}, "from_the_chosen_site_Å": 2.64, "film's_change": {"furthest_move": "O by 1.57 Å", "move_over_0.5_Å": "5 O and 2 In", "bonds_broken": "2 In–O and 1 Sn–O", "bonds_made": "2 In–O and 1 Zn–O"}, "atoms_within_3.5_Å_xyz": "O 0.79 1.24 0.60; Sn -0.16 -2.11 -0.10; O 0.03 -1.24 -1.87; Sn 1.55 1.48 -1.24; O 0.22 -1.74 1.83; In 0.87 0.33 2.47; O -0.09 1.60 -2.37; Zn -1.30 0.17 -2.59; O -2.16 -2.04 -0.14; O 2.60 -0.22 -1.50; O 1.86 -2.64 -0.33; Zn 0.48 3.18 1.00; O -2.29 -0.51 2.44", "formation_energy_eV": {"r²SCAN": 2.38, "HSE06": 2.46, "DD-PBE0": 3.14, "HISS": 3.56, "HSE06, relaxed": 2.49}, "of_which_the_images'_correction_in_r²SCAN_eV": 0.25, "a_lower_form_one_hop_away": {"hop": "the vacancy moves", "barrier_in_r²SCAN_eV": 0.34, "formation_energy_eV": {"r²SCAN": 1.84, "HSE06": 1.79, "DD-PBE0": 2.46, "HISS": 2.65, "HSE06, relaxed": 1.84}}, "formation_energy_at_the_chosen_site,_before_it_settles_eV": {"r²SCAN": 2.43, "HSE06": 2.61, "DD-PBE0": 3.29, "HISS": 3.78, "HSE06, relaxed": 2.65}}, {"charge": "+1", "starting_structures": "4, of which 4 gave electrons to the conduction band", "no_form": "r²SCAN found none here, and the hybrids weren't tried."}, {"charge": "0", "starting_structures": "36, of which 33 gave electrons to the conduction band", "trapped_electrons": {"of_the_highest_filled_level": "In with 3 O has 21% (and gains 0.78 e), Zn with 4 O has 9% (and gains 0.16 e)", "closest_of_those_metals": "In–Zn at 2.85 Å, against 3.34 in the perfect film"}, "film's_change": {"furthest_move": "In by 0.98 Å", "move_over_0.5_Å": "1 In, 1 Zn and 2 O", "bonds_broken": "1 In–O, 2 Sn–O and 1 Zn–O", "bonds_made": "2 In–O and 2 Zn–O"}, "atoms_within_3.5_Å_xyz": "In -0.76 -0.63 0.71; Zn -0.26 2.05 -0.12; Sn -0.30 -0.39 -2.33; Zn 2.02 -0.79 1.00; O -1.50 -1.60 -1.06; O 0.70 -2.22 1.21; O -0.71 1.62 -2.00; O 1.58 0.40 -2.23; O 1.18 0.09 2.72; O -2.32 -0.10 1.97; O -0.70 2.65 1.70; O 1.51 2.87 -0.28; O 3.28 -0.80 -0.44; O 0.87 -1.99 -2.70", "trapped_electrons'_Kohn–Sham_level_eV": {"r²SCAN": -0.15, "HSE06": -0.58, "DD-PBE0": -1.25, "HISS": -0.96, "HSE06, relaxed": -0.64}, "formation_energy_eV": {"r²SCAN": 3.87, "HSE06": 3.63, "DD-PBE0": 3.68, "HISS": 4.1, "HSE06, relaxed": 3.6}}], "level_(+2/0)_from_the_conduction_edge_eV": {"r²SCAN": 0.75, "HSE06": 0.58, "DD-PBE0": 0.27, "HISS": 0.27, "HSE06, relaxed": 0.55}, "that_level_with_the_lower_forms_one_hop_away_eV": {"r²SCAN": 1.02, "HSE06": 0.92, "DD-PBE0": 0.61, "HISS": 0.73, "HSE06, relaxed": 0.88}, "stable_charge_at_the_conduction_edge,_before_any_hop": {"r²SCAN": "+2", "HSE06": "+2", "DD-PBE0": "+2", "HISS": "+2", "HSE06, relaxed": "+2"}, "those_methods_agree_on_it": true, "levels_with_every_charge_at_the_chosen_site_eV": {"(+2/0)": {"r²SCAN": 0.72, "HSE06": 0.51, "DD-PBE0": 0.19, "HISS": 0.16, "HSE06, relaxed": 0.47}}, "notes": ["At charge 0, in r²SCAN, the highest filled level lies over the conduction edge or within 0.3 eV of it, so in a larger cell the band may take its electrons.", "At charge 0, r²SCAN's search found a way under 0.2 eV high on which it gives electrons to the conduction band."], "note_on_the_runs": "A run of rough relaxations has up to four, with the time of all and the steps of the longest.", "run_times": ["rough r²SCAN relaxations of a search, in our DFT code, 42 runs (149 to 150 atoms): 71 to 2,239 s each on 4 vCPUs (AMD EPYC, Intel Xeon).", "relaxations with a learned potential, and not DFT, 2 runs (149 atoms): 6 to 7 s each on one shared H100.", "r²SCAN relaxation and single point, in our DFT code, 5 runs (149 to 150 atoms): 159 to 287 s each on 8 vCPUs (AMD EPYC, Intel Xeon).", "single points in HSE06, DD-PBE0, HISS, with the search for lower states, in our DFT code, 3 runs (149 atoms): 562 to 703 s each on 16 vCPUs (AMD EPYC, Intel Xeon).", "HSE06 relaxation and single point, in our DFT code, 3 runs (149 atoms): 399 to 719 s each on 16 vCPUs (AMD EPYC).", "the molecule O₂ in each method, in our DFT code (2 atoms): 66 s on one H200.", "r²SCAN force constants by finite differences, in our DFT code (150 atoms): 207 s on 8 vCPUs (AMD EPYC).", "single points in HSE06, DD-PBE0, HISS, with the search for lower states, in our DFT code (150 atoms): 46 s on one H100.", "HSE06 relaxation and single point, in our DFT code (150 atoms): 26 s on one H100.", "single points in r²SCAN, HSE06, DD-PBE0, HISS, with the search for lower states, in our DFT code (150 atoms): 4,031 s on 32 vCPUs (Intel Xeon).", "single points in HSE06, with the search for lower states, in our DFT code (150 atoms): 1,138 s on 32 vCPUs (Intel Xeon)."]}